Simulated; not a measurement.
{"formula": "BaYAgS3", "space_group": "Cmcm", "property": "phonon spectrum", "method": {"name": "harmonic phonons by finite displacements in r²SCAN", "program": "The DFT code for the forces and phonopy 4.13 for the interpolation, with our own scripts for the force constants and sums", "known_error": "In our tests of r²SCAN on insulators without moments, the highest optical frequency at Γ, without any longitudinal shift, was typically 1.3% from the measured one (91 crystals) and the entropy at 298 K 1.2% (62), with nine in ten within about 6 and 4%, but one soft polar mode was 30% too low."}, "notes": ["The force constants are from frozen waves at 6 distinct wavevectors, on a superlattice that is at least 8 Å across.", "The LO–TO splitting is from Born charges and ε∞ found by perturbation theory with r²SCAN.", "The optical frequencies at Γ are without the shift of the longitudinal modes.", "On a superlattice under 10 Å across the displacements may be off by 5% or more, since it has few of the long waves on which they rest.", "The sums over the modes are given whether or not the crystal survives to each temperature, and leave out anharmonicity and thermal expansion.", "An instability between the calculated wavevectors could be missed, as could a weak one to a uniform strain.", "The Debye temperature is that of a Debye spectrum with the same mean frequency, and can lie far from the usual one, which rests on the sound waves.", "The dispersion's lines are in the reciprocal axes of the conventional cell, and run from Γ up to the wave that doubles the primitive cell. A point with * is interpolated, which is least sure for the lowest branches, and can make a real mode imaginary. At ζ = 0 the longitudinal modes have their shift for that direction. On a superlattice under 10 Å across, a low mode with * can be off by half or more, as one was in our test of HfVGe.", "Wavevectors q are in the reciprocal axes of the conventional cell. After ≡ comes the shortest equivalent one.", "The remaining notes are on the crystal's structure and ground state.", "r²SCAN puts Cu's and Ag's filled d levels too high, so such a compound's gap is typically 0.6 to 1.1 eV too narrow, and can close."], "values": {"has_imaginary_modes": false, "highest_frequency_cm-1": 297, "optical_frequencies_at_gamma_cm-1": [53, 54, 55, 72, 76, 78, 79, 83, 85, 91, 96, 101, 110, 116, 158, 158, 161, 179, 180, 185, 200, 212, 222, 226, 232, 252, 256, 258, 264, 268, 276, 282, 289], "highest_longitudinal_frequency_at_gamma_cm-1": 295, "frequencies_at_zone_boundary_cm-1": {"q = (0, 0, 1/2)": [30, 30, 37, 37, 58, 58, 76, 76, 77, 77, 82, 82, 95, 95, 112, 112, 130, 130, 159, 159, 180, 180, 203, 203, 224, 224, 239, 239, 257, 257, 268, 268, 282, 282, 288, 288], "q = (1, 0, 0) ≡ (0, 1, 0)": [30, 49, 50, 50, 59, 68, 69, 70, 74, 81, 82, 82, 83, 98, 107, 109, 112, 163, 164, 165, 174, 176, 190, 198, 217, 219, 225, 245, 251, 256, 259, 273, 275, 282, 292, 295], "q = (1/2, 1/2, 0)": [44, 47, 62, 66, 72, 75, 78, 80, 82, 86, 96, 102, 111, 114, 114, 156, 156, 164, 176, 183, 186, 187, 190, 201, 211, 218, 227, 249, 251, 256, 260, 263, 265, 267, 293, 297], "q = (1/2, 1/2, 1/2)": [46, 46, 64, 64, 74, 74, 79, 79, 83, 83, 101, 101, 112, 112, 137, 137, 159, 159, 179, 179, 185, 185, 201, 201, 208, 208, 243, 243, 256, 256, 260, 260, 265, 265, 295, 295], "q = (1, 0, 1/2) ≡ (0, 1, 1/2)": [46, 46, 56, 56, 67, 67, 70, 70, 74, 74, 82, 82, 90, 90, 102, 102, 136, 136, 164, 164, 175, 175, 206, 206, 212, 212, 238, 238, 257, 257, 263, 263, 285, 285, 289, 289]}, "dispersion_cm-1": {"(ζ, 0, 0)": {"ζ = 0": [0, 0, 0, 53, 54, 55, 72, 76, 78, 79, 84, 85, 91, 96, 101, 110, 116, 158, 158, 179, 180, 185, 200, 212, 222, 226, 232, 236, 252, 256, 264, 268, 276, 282, 289, 292], "ζ = 1/2*": [45, 47, 66, 67, 67, 73, 78, 80, 81, 88, 96, 103, 110, 113, 114, 156, 160, 161, 175, 183, 184, 190, 191, 201, 209, 218, 227, 249, 252, 254, 261, 261, 266, 268, 293, 297], "ζ = 1": [30, 49, 50, 50, 59, 68, 69, 70, 74, 81, 82, 82, 83, 98, 107, 109, 112, 163, 164, 165, 174, 176, 190, 198, 217, 219, 225, 245, 251, 256, 259, 273, 275, 282, 292, 295]}, "(0, ζ, 0)": {"ζ = 0": [0, 0, 0, 53, 54, 55, 72, 76, 78, 79, 83, 85, 91, 96, 101, 110, 140, 158, 159, 161, 179, 180, 185, 200, 212, 226, 232, 246, 256, 258, 264, 268, 276, 276, 289, 295], "ζ = 1/2*": [21, 32, 48, 54, 56, 59, 59, 75, 76, 80, 82, 84, 89, 94, 103, 111, 130, 160, 162, 162, 177, 179, 188, 199, 215, 222, 228, 246, 255, 256, 258, 272, 275, 279, 290, 295], "ζ = 1": [30, 49, 50, 50, 59, 68, 69, 70, 74, 81, 82, 82, 83, 98, 107, 109, 112, 163, 164, 165, 174, 176, 190, 198, 217, 219, 225, 245, 251, 256, 259, 273, 275, 282, 292, 295]}, "(0, 0, ζ)": {"ζ = 0": [0, 0, 0, 53, 54, 60, 72, 76, 78, 79, 83, 85, 91, 101, 103, 111, 116, 158, 158, 161, 179, 180, 200, 204, 222, 226, 232, 252, 256, 258, 264, 266, 276, 282, 289, 289], "ζ = 1/4*": [14, 20, 35, 46, 49, 67, 69, 76, 77, 80, 83, 83, 92, 99, 107, 115, 115, 149, 158, 160, 179, 180, 201, 204, 222, 226, 233, 247, 256, 258, 266, 267, 278, 284, 286, 290], "ζ = 1/2": [30, 30, 37, 37, 58, 58, 76, 76, 77, 77, 82, 82, 95, 95, 112, 112, 130, 130, 159, 159, 180, 180, 203, 203, 224, 224, 239, 239, 257, 257, 268, 268, 282, 282, 288, 288]}}, "density_of_states": {"bin_width_cm-1": 20, "percent_of_modes": [0, 1, 8, 13, 11, 9, 3, 4, 5, 10, 7, 4, 9, 9, 7]}, "mean_frequency_cm-1": 160, "mean_frequency_by_element_cm-1": {"Ag": 93, "Ba": 78, "Y": 137, "S": 218}, "debye_temperature_of_the_mean_frequency_K": 307, "widest_gap_cm-1": 0, "zero_point_energy_meV_per_atom": 29.8, "vibrational_free_energy_meV_per_atom": {"50 K": 29, "100 K": 24, "200 K": 3, "298 K": -29, "600 K": -171, "1000 K": -419}, "vibrational_entropy_J_per_K_mol_atoms": {"50 K": 4.9, "100 K": 13.5, "200 K": 26.9, "298 K": 36.0, "600 K": 52.9, "1000 K": 65.5}, "isochoric_heat_capacity_J_per_K_mol_atoms": {"50 K": 8.5, "100 K": 16.2, "200 K": 21.9, "298 K": 23.5, "600 K": 24.6, "1000 K": 24.8}, "isochoric_specific_heat_at_298_K_J_per_g_K": 0.327, "mean_on_site_force_constant_N_per_m": {"Ag": 75, "Ba": 59, "Y": 112, "S": 96}, "rms_displacement_along_one_axis_at_298_K_Å": {"Ag": 0.115, "Ba": 0.116, "Y": 0.088, "S": 0.096}, "rms_displacement_along_one_axis_at_0_K_Å": {"Ag": 0.045, "Ba": 0.043, "Y": 0.04, "S": 0.053}, "rms_displacement_by_axis_at_298_K_Å": {"Ag": {"a": 0.118, "b": 0.12, "c": 0.106}, "Ba": {"a": 0.092, "b": 0.1, "c": 0.149}, "Y": {"a": 0.083, "b": 0.098, "c": 0.083}, "S": {"a": 0.094, "b": 0.098, "c": 0.097}}}, "structure": {"cell": {"a": 4.131, "b": 13.728, "c": 10.35}, "sites": [["Ag", "4c", 0, 0.4682, 0.25], ["Ba", "4c", 0, 0.7462, 0.25], ["Y", "4a", 0, 0, 0], ["S", "4c", 0, 0.076, 0.25], ["S", "8f", 0, 0.3666, 0.05]], "relaxed_in": "r²SCAN", "starting_structure": "a calculated one from the Alexandria database"}, "ground_state": {"method": "r²SCAN", "program": "dft", "energy_above_hull_meV_per_atom": 0, "magnetic_order": "none"}, "notes_on_the_results": {"notes": ["The zone's boundary is listed only where a wave doubles the cell. The softest mode there has 38% of its kinetic energy on Ba, 27% on Ag, 20% on S and 15% on Y, and moves the atoms mostly along b.", "The spectrum has no gap wider than 6 cm⁻¹."]}, "run_times": {"this_property": ["r²SCAN single point (12 atoms, 96 k-points): 21 s on 4 vCPUs (AMD EPYC).", "r²SCAN single point, 56 runs: from 6 s (12 atoms, 96 k-points) to 42 s (24 atoms, 48 k-points) on 16 vCPUs, summing to 19 min.", "r²SCAN DFPT permittivity and Born charges with their ground state (12 atoms, 81 k-points, further k-points of its own for the field's response): 25 s on 16 vCPUs (AMD EPYC).", "phonopy, phonon spectrum and thermal properties from given force constants (12 atoms): 4 s on 4 vCPUs (AMD EPYC).", "phonopy, phonon density of states from given force constants (12 atoms): 2 s on 4 vCPUs (AMD EPYC).", "phonopy, phonon dispersion from given force constants (12 atoms): 2 s on 4 vCPUs (AMD EPYC).", "Together these used 5.2 vCPU-hours."]}}